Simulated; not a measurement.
{"formula": "K3AlS3", "space_group": "C2/m", "property": "relaxed structure and formation energy", "method": {"name": "r²SCAN+rVV10", "program": "dft"}, "notes": ["A learned potential took the relaxation's first steps, and DFT finished it. No distortion of lower symmetry was looked for, except any that an order of spins or orbitals brings, so the crystal may be unstable against one.", "The hull is built from a list of measured and predicted phases of these elements, in the same method. Most of those were relaxed by a learned potential and then loosely by DFT, which in a few left the potential's cell as it was.", "A label such as K1 counts that element's sites, in the structure's order.", "The formation energy is relative to bcc K, fcc Al and orthorhombic S₈.", "The gap in r²SCAN+rVV10 is typically 20 to 30% too narrow, by our tests."], "caution": "Some of these results are doubtful; see the notes after them.", "structure": {"cell": {"a": 8.397, "b": 12.754, "c": 7.454, "beta": 102.19}, "sites": [["K", "4g", 0, 0.1796, 0], ["K", "4h", 0, 0.2527, 0.5], ["K", "4i", 0.39, 0, 0.1439], ["Al", "4i", 0.1662, 0, 0.6473], ["S", "4i", 0.1041, 0, 0.33], ["S", "8j", 0.2076, 0.3564, 0.2281]], "relaxed_in": "r²SCAN+rVV10", "before_relaxation": {"source": "a calculated one, made by putting other elements into a structure from the Materials Project or the Crystallography Open Database and relaxing it with the learned potential PET-OMat", "space_group": "C2/m", "cell": {"a": 8.5, "b": 13.088, "c": 7.535, "beta": 102.07}, "sites": [["K", "4g", 0, 0.1818, 0], ["K", "4h", 0, 0.2499, 0.5], ["K", "4i", 0.3908, 0, 0.147], ["Al", "4i", 0.1654, 0, 0.6469], ["S", "4i", 0.103, 0, 0.3301], ["S", "8j", 0.2081, 0.3589, 0.2304]]}}, "values": {"formation_energy_eV_per_atom": -1.5, "energy_above_hull_meV_per_atom": 0, "cohesive_energy_eV_per_atom": 3.75, "band_gap_eV": 3.4, "gap_is_direct": false, "least_direct_gap_eV": 3.48, "density_g_per_cm3": 2.05, "volume_Å3_per_atom": 27.87, "magnetic_order": "none", "dimensions_of_bonding": 3, "is_polar": false, "nearest_neighbours_Å": {"Al–S": 2.22, "K–S": 3.02}, "neighbours": {"K1": "6 S (2 at 3.12, 2 at 3.30 and 2 at 3.34 Å)", "K2": "6 S (2 at 3.16, 2 at 3.22 and 2 at 3.64 Å) and 2 Al at 3.59 Å", "K3": "5 S (1 at 3.02, 2 at 3.19 and 2 at 3.28 Å) and 1 K at 3.11 Å", "Al": "4 S (2 at 2.22 and 2 at 2.31 Å) [AlS₄ tetrahedron, angles 94 to 114°]", "S1": "2 Al at 2.31 Å (86° apart) and 5 K (1 at 3.02, 2 at 3.34 and 2 at 3.64 Å)", "S2": "1 Al at 2.22 Å and 6 K at 3.12 to 3.30 Å"}, "shortest_distances_of_other_pairs_Å": {"Al–Al": 3.17}, "lowest_mixture_of_other_formulas": [{"formula": "KAlS2", "space_group": "C2/c", "share_of_atoms": 0.571, "formation_energy_eV_per_atom": -1.534, "structure_is_from": "Alexandria"}, {"formula": "K2S", "space_group": "Fm-3m", "share_of_atoms": 0.429, "formation_energy_eV_per_atom": -1.27, "structure_is_from": "the Materials Project"}], "energy_above_that_mixture_meV_per_atom": -79}, "notes_on_the_results": {"notes": ["Through its 4 S, Al shares an edge with 1 Al. That count leaves out K.", "Learned potentials relaxed some other structures of this formula and put them higher, and DFT didn't calculate them, so one may still be lower. The nearest is in space group P2_1/c, and is estimated to lie about 5 meV per atom higher.", "The relaxed crystal is itself among the listed phases, one from Alexandria.", "No moments survive from a start with parallel spins.", "The band gap is indirect, from the zone-boundary point k = (0, 1, 0) to Γ. The least direct gap lies at Γ. Here k is in the reciprocal axes of the conventional cell."], "on_the_method": {"known_error": "On compounds with a large volume per atom in our tests, it missed measured formation enthalpies by 0.06 eV per atom and volumes by 1.7% on average. Its competing phases and elements may have used any of our builds. Put on one zero, their energies agreed within 0.13 meV per atom in nine of ten, but about one magnetic run in fifty ended in another state."}}, "run_times": {"relaxation_and_ground_state": ["The learned potential PET-MAD, first guess at the structure, which DFT may not use (14 atoms): 10 s on 4 vCPUs (Intel Xeon).", "r²SCAN+rVV10 single point (14 atoms, 3×3×3 k-mesh, spin-polarised): 10 s on 4 vCPUs (AMD EPYC).", "r²SCAN+rVV10 single point (14 atoms, 5×5×5 k-mesh): 10 s on 16 vCPUs (Intel Xeon).", "r²SCAN+rVV10 relaxation (14 atoms, 3×3×3 k-mesh, 5 steps): 7 s on 16 vCPUs (AMD EPYC).", "r²SCAN+rVV10 single point with band energies, 2 runs (14 atoms, 3×3×3 k-mesh): 5 s (bands at 25 k-points) and 12 s (bands at 76 k-points) on 16 vCPUs (Intel Xeon).", "Together these used 10 vCPU-minutes."]}}